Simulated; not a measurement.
{"formula": "RbTlMo2O8", "space_group": "P-3m1", "property": "spin–orbit splittings at the band edges", "method": {"name": "r²SCAN with spin–orbit coupling", "program": "dft", "known_error": "In our tests on 11 semiconductors with no atom heavier than tellurium, r²SCAN's split-off energies were typically 5% under the measured ones (in Carrier and Wei, arXiv:cond-mat/0403409), while its gaps are usually too narrow, and its spin splittings have had only one test against measurement (Sakano et al., arXiv:1205.3005)."}, "notes": ["The bands, and so the gap, were made self-consistent with spin–orbit coupling, with no atom moved.", "The crystal has an inversion, which with time reversal keeps every level twofold, so no band's spins are split.", "The remaining notes are on the crystal's structure and ground state.", "In a wide-gap oxide of Ti, V, Nb, Ta, Mo or W, the gap in r²SCAN is typically 0 to 15% below the measured edge of absorption, by our tests."], "structure": {"cell": {"a": 5.929, "c": 7.673}, "sites": [["Rb", "1a", 0, 0, 0], ["Tl", "1b", 0, 0, 0.5], ["Mo", "2d", "1/3", "2/3", 0.2482], ["O", "2d", "1/3", "2/3", 0.0243], ["O", "6i", 0.1686, 0.8314, 0.3201]], "relaxed_in": "r²SCAN", "starting_structure": "a calculated one from the Alexandria database"}, "values": {"r²SCAN_gap_without_the_coupling_eV": 3.65, "r²SCAN_gap_with_the_coupling_eV": 3.67, "valence_top_at": "M", "conduction_bottom_at": "M", "valence_spin_splitting_meV": 0, "valence_spin_splitting_coefficient_α_eV_Å": 0, "conduction_spin_splitting_meV": 0, "conduction_spin_splitting_coefficient_α_eV_Å": 0}, "ground_state": {"method": "r²SCAN", "program": "dft", "energy_above_hull_meV_per_atom": 17, "magnetic_order": "none"}, "notes_on_the_results": {"notes": ["Without the coupling, neither edge is a threefold level that lies clear of the other bands, so no split-off energy is given.", "The remaining notes are on the crystal's structure and ground state.", "The crystal lies 17 meV per atom above another structure of this formula, one built by analogy with a form of RbYMo₂O₈, in space group Pbcn."]}, "run_times": {"this_property": ["r²SCAN+SOC single point with band energies (12 atoms, 48 k-points, with a search for the band edges over many further k-points): 14 s on 16 vCPUs (Intel Xeon)."]}}